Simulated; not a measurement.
{"material": "amorphous La₅₉Si₃₀Al₁₁ oxide", "nominal_atomic_percent": {"Al": 4.15, "La": 22.26, "O": 62.26, "Si": 11.32}, "how_its_cells_were_made": "The learned potential PET-MAD-S 1.6 cooled 6 melts of about 98 atoms (starting temperature 3500 to 4400 K) at 77 to 97 K/ps, with its pressure corrected to DFT's, to 45% of their starting temperature, and then to 300 K in a few ps. VASP, in r²SCAN+rVV10 without spin, then relaxed each glass's atoms and volume at 0 K. Springs kept the hot anions from pairing. So fast a quench leaves more disorder than a real glass has, and the composition may really crystallise or unmix.", "cell": "Number 6 of 6. One cell's values scatter about the glass's.", "atoms_in_the_cell": {"Al": 4, "La": 22, "O": 61, "Si": 11}, "structure": {"method": "A learned potential's quench, last relaxed in r²SCAN+rVV10 by our DFT code.", "cubic_cell_side_angstrom": 11.307, "positions_angstrom": {"Al": [[5.45, 3.94, 2.33], [5.3, 2.54, 8.95], [6.26, 6.06, 4.26], [5.86, 6.93, 7.51]], "La": [[0.46, 8.39, 3.29], [7.92, 5.02, 9.97], [3.37, 0.16, 5.23], [2.69, 4.21, 0.51], [4.53, 4.01, 5.89], [1.19, 6.26, 7.17], [2.49, 8.45, 10.7], [10.52, 4.74, 1.24], [7.27, 0.43, 7.13], [1.3, 0.63, 0.69], [4.58, 0.99, 1.84], [10.05, 3.59, 6.38], [9.18, 8.15, 6.7], [10.26, 0.03, 4.99], [7.88, 1.6, 11.2], [7.85, 2.44, 3.61], [10.51, 10.85, 9.16], [1.64, 2.88, 3.74], [8.13, 8.63, 2.96], [4.03, 8.39, 2.81], [7.43, 9.09, 10.23], [2.23, 1.79, 8.22]], "O": [[5.61, 5.68, 8.79], [2.96, 2.23, 6.09], [4.43, 0.99, 9.29], [2.07, 8.61, 1.64], [9.34, 10.49, 6.94], [3.27, 6.0, 10.18], [9.67, 8.57, 9.4], [4.72, 7.75, 0.68], [0.69, 3.79, 7.92], [10.04, 6.67, 2.82], [9.84, 6.31, 10.8], [6.37, 2.52, 1.76], [6.03, 11.21, 11.11], [10.08, 6.31, 8.15], [6.71, 2.95, 9.84], [5.71, 2.51, 7.26], [1.31, 10.1, 5.1], [5.21, 10.66, 7.02], [4.72, 9.67, 4.62], [1.9, 5.48, 2.61], [2.17, 7.38, 4.52], [8.05, 6.59, 4.52], [8.67, 3.78, 0.48], [0.71, 2.93, 1.69], [10.48, 6.03, 5.46], [4.28, 6.05, 3.89], [3.94, 3.63, 9.28], [5.7, 0.8, 4.25], [3.35, 5.41, 7.53], [0.38, 1.84, 9.6], [4.6, 9.68, 9.38], [3.11, 2.07, 0.28], [0.77, 7.24, 9.52], [7.15, 6.92, 0.12], [8.09, 11.23, 9.34], [1.1, 10.3, 10.3], [11.26, 2.18, 5.18], [3.54, 10.73, 0.17], [6.28, 7.01, 2.65], [0.4, 8.59, 7.09], [11.08, 10.6, 2.37], [9.62, 3.43, 8.93], [2.25, 4.82, 5.15], [2.63, 0.69, 3.1], [3.9, 3.29, 2.74], [5.33, 5.13, 1.05], [6.1, 10.04, 2.58], [9.84, 8.99, 4.48], [6.32, 4.33, 3.83], [8.82, 0.56, 2.58], [8.87, 9.69, 1.0], [0.73, 0.04, 7.27], [7.21, 7.9, 8.1], [8.56, 1.85, 5.74], [9.39, 4.29, 3.85], [10.11, 0.57, 0.24], [7.4, 10.12, 4.92], [0.5, 4.28, 10.55], [4.46, 7.98, 7.45], [5.98, 6.06, 6.01], [2.78, 9.92, 7.36]], "Si": [[9.74, 10.98, 1.54], [5.86, 6.67, 1.04], [10.47, 7.11, 9.54], [9.51, 5.89, 4.16], [11.2, 3.4, 9.34], [4.63, 11.05, 10.33], [4.35, 9.53, 7.73], [4.03, 5.26, 9.0], [2.64, 5.91, 4.0], [6.05, 10.51, 4.14], [1.24, 9.89, 6.72]]}}, "density": {"method": "The volume that VASP's r²SCAN+rVV10 gave after the learned potential's quench.", "known_error": "It was 4% from the measured density (root mean square) in 45 oxide glasses and dense films.", "g_per_cm3": 5.11}, "thermal_conductivity": {"method": "Calculated by the harmonic theory of Allen and Feldman, in r²SCAN+rVV10 without spin, by our plane-wave PAW DFT code. That relaxed the cell's atoms again at its volume, to 0.003 eV/Å, and found its force constants by perturbation theory, at 500 eV and Γ. They were interpolated to 4×4×4 wavevectors, with the long-ranged forces of the Born charges. A mode's diffusivity sums its couplings to the others by the heat flux, and we gave that sum's delta function a Gaussian's standard deviation of 1 meV, which is four spacings of the lower half of the modes. The modes have Bose–Einstein statistics, and the structure is frozen at every temperature. Anharmonicity, the long free paths of sound waves, any electrons' heat and a film's interfaces are left out.", "known_error": "It usually reads low, and it failed its check on films. For about 55 bulk oxide glasses at room temperature, it gave a median 0.8 of the measured value, and 0.65 to 1.1 for eight in ten. About a quarter of those were measured as diffusivities, which we multiplied by our own heat capacities. For 19 oxide and nitride films the median was 0.8 too, but that range was 0.5 to 1.6, and it predicted the changes between one laboratory's films no better than assuming none. In–Zn and In–Ga–Zn oxides read 0.45 to 0.75, and no oxide of Hf or Zr could be checked. Other temperatures are nearly unchecked, and the cold values can be much lower still, as Si₃N₄'s was at 100 K.", "at_300_k_w_per_m_k": 0.693, "along_x_y_and_z_at_300_k_w_per_m_k": [0.719, 0.683, 0.677], "by_temperature_w_per_m_k": {"100 K": 0.394, "150 K": 0.516, "200 K": 0.598, "250 K": 0.654, "300 K": 0.693, "400 K": 0.742, "500 K": 0.77, "600 K": 0.787}}, "dielectric_response": {"method": "Perturbation theory in r²SCAN+rVV10 by our DFT code, on a shifted 2×2×2 mesh, with the ions' part from the harmonic modes at Γ. One soft mode can dominate that part in a cell.", "known_error": "These weren't themselves checked against measurements. In 356 oxide cells both constants were a median 2% above those of a method in VASP, whose static constant erred by about 25% against measured oxides. That one was 1.6 to 1.8 times too high for five of nine films with much La or Zr, and only 0.4 to 0.6 of the four highest measured constants, those of Nb₂O₅, SrTa₂O₆, LaLuO₃ and a bismuth borate.", "electronic_dielectric_constant": 3.54, "static_dielectric_constant": 17.3, "mean_born_charges_e": {"Al": 2.77, "La": 4.02, "O": -2.19, "Si": 3.1}}, "run_times": ["r²SCAN+rVV10 relaxation, perturbation theory with a field and Allen–Feldman sums in our DFT code (98 atoms): 668 s on 16 vCPUs (AMD EPYC)."]}